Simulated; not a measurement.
{"formula": "CaAuZn11", "space_group": "C2/m", "property": "relaxed structure and formation energy", "method": {"name": "r²SCAN", "program": "dft", "known_error": "On alloys and other crystals with few anions or none in our tests, it missed measured formation enthalpies by 0.05 eV per atom and volumes by 1.5% on average. Its competing phases and elements may have used any of our builds. Put on one zero, their energies agreed within 0.13 meV per atom in nine of ten, but about one magnetic run in fifty ended in another state."}, "notes": ["A learned potential took the relaxation's first steps, and DFT finished it. No distortion of lower symmetry was looked for, except any that an order of spins or orbitals brings, so the crystal may be unstable against one.", "The values with spin–orbit coupling rest on a further run, with no atom moved. All the others leave it out.", "The hull is built from a list of measured and predicted phases of these elements, in the same method. Most of those were relaxed by a learned potential and then loosely by DFT, which in a few left the potential's cell as it was.", "In our tests the cohesive energies of 22 transition metals missed by 0.4 eV per atom on average, and a compound carries its elements' errors in proportion.", "The states at the Fermi level are averaged over about 0.1 eV.", "A label such as Zn1 counts that element's sites, in the structure's order.", "The formation energy is relative to fcc Ca, fcc Au and hcp Zn.", "Our list of phases has no other structure of this formula, so none was compared."], "values": {"formation_energy_eV_per_atom": -0.184, "energy_above_hull_meV_per_atom": 52, "cohesive_energy_eV_per_atom": 1.85, "band_gap_eV": 0.0, "states_at_fermi_level_per_eV_per_atom": 0.34, "unenhanced_sommerfeld_coefficient_mJ_per_K2_per_mol_of_atoms": 0.79, "density_g_per_cm3": 7.76, "volume_Å3_per_atom": 15.75, "magnetic_order": "none", "formation_energy_with_spin_orbit_eV_per_atom": -0.188, "band_gap_with_spin_orbit_eV": 0.0, "states_at_fermi_level_with_spin_orbit_per_eV_per_atom": 0.34, "dimensions_of_bonding": 3, "is_polar": false, "nearest_neighbours_Å": {"Zn–Zn": 2.55, "Au–Zn": 2.59, "Ca–Zn": 3.17}, "neighbours": {"Ca": "18 Zn at 3.17 to 3.42 Å and 2 Au at 3.38 Å", "Au": "10 Zn (2 at 2.59, 4 at 2.63 and 4 at 2.78 Å) and 2 Ca at 3.38 Å [icosahedron]", "Zn1": "2 Au at 2.59 Å, 8 Zn (4 at 2.59 and 4 at 2.74 Å) and 2 Ca at 3.39 Å [icosahedron]", "Zn2": "10 Zn at 2.55 to 2.75 Å and 2 Ca at 3.42 Å [icosahedron]", "Zn3": "9 Zn at 2.55 to 2.93 Å, 1 Au at 2.63 Å and 2 Ca at 3.23 and 3.27 Å [distorted icosahedron]", "Zn4": "12 Zn at 2.56 to 3.24 Å, 1 Au at 2.78 Å and 1 Ca at 3.17 Å"}, "lowest_mixture_of_other_formulas": [{"formula": "Ca4Zn51", "space_group": "R-3", "share_of_atoms": 0.717, "formation_energy_eV_per_atom": -0.196, "structure_is_from": "the Materials Project"}, {"formula": "CaAu2Zn4", "space_group": "P4_2/mnm", "share_of_atoms": 0.173, "formation_energy_eV_per_atom": -0.439, "structure_is_from": "Alexandria"}, {"formula": "AuZn3", "space_group": "Pm-3n", "share_of_atoms": 0.11, "formation_energy_eV_per_atom": -0.18, "structure_is_from": "the Materials Project"}], "energy_above_that_mixture_meV_per_atom": 52}, "structure": {"cell": {"a": 5.179, "b": 12.649, "c": 6.756, "beta": 112.3}, "sites": [["Ca", "2a", 0, 0, 0], ["Au", "2c", 0, 0, 0.5], ["Zn", "2d", 0, 0.5, 0.5], ["Zn", "4e", 0.25, 0.25, 0], ["Zn", "8j", 0.103, 0.3873, 0.2175], ["Zn", "8j", 0.1864, 0.1788, 0.3542]], "relaxed_in": "r²SCAN", "before_relaxation": {"source": "a calculated one from the Alexandria database", "space_group": "C2/m", "cell": {"a": 5.319, "b": 12.762, "c": 6.831, "beta": 112.2}, "sites": [["Ca", "2a", 0, 0, 0], ["Au", "2c", 0, 0, 0.5], ["Zn", "2d", 0, 0.5, 0.5], ["Zn", "4e", 0.25, 0.25, 0], ["Zn", "8j", 0.1011, 0.3885, 0.2158], ["Zn", "8j", 0.1818, 0.1788, 0.3529]]}}, "notes_on_the_results": {"notes": ["No lower state came from starting with parallel spins."]}, "run_times": {"relaxation_and_ground_state": ["The learned potential PET-MAD, first guess at the structure, which DFT may not use (13 atoms): 10 s on 4 vCPUs (Intel Xeon).", "r²SCAN single point, 2 runs (13 atoms): 19 s (48 k-points, spin-polarised) and 19 s (192 k-points, light settings) on 4 vCPUs (AMD EPYC).", "r²SCAN single point, 3 runs (13 atoms): from 12 s (192 k-points, spin-polarised, light settings) to 14 s (450 k-points) on 16 vCPUs (AMD EPYC), summing to 38 s.", "r²SCAN relaxation, 2 runs (13 atoms): 18 s (240 k-points, 5 steps) and 25 s (450 k-points, 4 steps) on 16 vCPUs (AMD EPYC).", "r²SCAN single point with band energies (13 atoms, 240 k-points, bands at 338 k-points): 19 s on 16 vCPUs (AMD EPYC).", "r²SCAN single point with density of states (13 atoms, 108 k-points, 864-point k-mesh for the density of states): 15 s on 16 vCPUs (AMD EPYC).", "r²SCAN+SOC single point with density of states (13 atoms, 108 k-points, 864-point k-mesh for the density of states): 68 s on 16 vCPUs (AMD EPYC).", "Together these used 52 vCPU-minutes."]}}